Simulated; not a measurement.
{"formula": "Mg4CuAu2", "space_group": "R-3m", "property": "plasma frequency and Fermi velocity", "method": {"name": "r²SCAN", "program": "The DFT code and BoltzTraP2 26.3.1", "known_error": "In our tests on 28 metals, its plasma frequencies missed the measured ones by 13% in the median and were mostly too high, most of all in the magnets Fe and FeSn, at 1.7 and 2.6 times the measured."}, "notes": ["BoltzTraP2 interpolated the bands from 1248 irreducible k-points. The sums over the Fermi surface are at 300 K, without spin–orbit coupling. The plasma frequency is Drude's, unscreened. All electrons are taken to have one mean free path λ, which isn't calculated. Correlations that make electrons heavier are left out."], "structure": {"cell": {"a": 4.536, "c": 21.72}, "sites": [["Mg", "6c", 0, 0, 0.127], ["Mg", "6c", 0, 0, 0.3791], ["Cu", "3a", 0, 0, 0], ["Au", "6c", 0, 0, 0.2534]], "relaxed_in": "r²SCAN", "starting_structure": "a calculated one from the Alexandria database"}, "values": {"plasma_frequency_eV": 6.03, "rms_fermi_velocity_1e5_m_per_s": 9.55, "resistivity_times_mean_free_path_1e-16_ohm_m2": 13.7, "lowest_plasma_frequency_eV": 4.96, "highest_plasma_frequency_eV": 6.5, "resistivity_times_mean_free_path_along_best_axis_1e-16_ohm_m2": 12.0, "resistivity_times_mean_free_path_along_worst_axis_1e-16_ohm_m2": 18.6}, "ground_state": {"method": "r²SCAN", "program": "dft", "energy_above_hull_meV_per_atom": 25, "magnetic_order": "none"}, "notes_on_the_results": {"notes": ["The plasma frequency is 6.50 eV in the ab plane and 4.96 along c, with a root mean square of 6.03. On their own k-mesh, these sums have 0.28 states per eV and atom at the Fermi level.", "The resistivity times λ is 12.0 × 10⁻¹⁶ Ω m² in the ab plane and 18.6 along c, with a harmonic mean of 13.7."]}, "run_times": {"this_property": ["r²SCAN single point with band energies, 2 runs (7 atoms, 392 k-points): 14 s (bands at 80 k-points) and 18 s (bands at 169 k-points) on 4 vCPUs (AMD EPYC).", "r²SCAN single point with band energies, 5 runs (7 atoms, 392 k-points): from 9 s (bands at 512 k-points) to 14 s (bands at 1,248 k-points) on 16 vCPUs (AMD EPYC), summing to 52 s.", "BoltzTraP2, band interpolation and Boltzmann transport, 4 runs (7 atoms, 5 bands): from 11 s (169 irreducible k-points) to 15 s (1,248 irreducible k-points) on 4 vCPUs (AMD EPYC), summing to 50 s.", "Together these used 19 vCPU-minutes."]}}